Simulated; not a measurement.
{"material": "amorphous B₂O₃ on Ga₂AsP", "family": "amorphous insulators on silicon, germanium and other cubic channels", "design": {"channel": "Ga2AsP", "host": "B", "guest": null, "share": 0.3, "nitrogen": 0}, "what": "one periodic stack of amorphous B₂O₃ and Ga₂AsP(001), with two interfaces", "formula": "Ga48As20B64O108P20", "method": "A stack is periodic, with two abrupt interfaces on Ga₂AsP(001), and has no native oxide, interlayer, hydrogen or fixed charge. Both of the channel's faces end in Ga. The insulator has just enough extra anions to take the electrons of the faces' cut bonds. The channel is an unstrained, ordered cell of eight atoms, and not a random alloy. The insulator was melted and quenched between the faces by the learned potential PET-MAD, with every mass set to 25 u, under restraints that keep the channel whole, its back bonds free of anions, the anions apart and the film unpolarised. Then r²SCAN relaxed it for up to about eight steps at one k-point, with the channel's inner planes held, and lined up the two sides by the potentials at their atoms. The insulator's edges are medians over 6 cells of the glass alone, which PET-MAD quenched and r²SCAN relaxed. They are from PBE0 with 1/ε∞ of exact exchange, in one snapshot of PET-MAD's zero-point and 300 K vibrations. The channel's edges are HSE06's at r²SCAN's lattice, with the valence edge raised as spin–orbit coupling raises r²SCAN's. The code is our DFT code, but for the channel's lattice and spin–orbit shift and the glass's ε∞, which are VASP's.", "check_against_measurements": {"summary": "This method failed its check, against internal photoemission from one group on 12 channels and photoemission from seven groups on silicon. Between channels, a change in the insulator's conduction edge over the channel's valence edge was 0.68 eV off (root mean square), where 0.5 was allowed and predicting no change gives 0.70. A change of insulator was 0.69 eV off for electrons, against 0.64, and 0.87 for holes, against 0.92. Without silica, both were about twice as far off as predicting no change. Against internal photoemission, the conduction edges of insulators other than silica lay 0.5 eV too low on silicon, on average, and 0.5 eV too high on germanium. Barriers for holes were 0.7 eV too high on average, and Al₂O₃'s and HfO₂'s on silicon 0.9 to 2.3 eV too high. Nine of the alloy channels weren't compared, SiGe among them. The channel's gap, which the barrier for electrons subtracts, is unchecked, as are the density, the permittivity and the bonds.", "properties": {}}, "caveats": ["The potential feels no long-range field, and it sets where the ions near the interface end up, and so the interface's dipole. Melting eight pairs again in r²SCAN moved their mean barriers by up to 0.7 eV, and the standard errors leave that out.", "A stack has a gap if r²SCAN gives it over 0.3 eV at its one k-point. The others are averaged in, and the mean is unsound if they are the majority.", "By our own rule, a cell is partly crystallised if its cations' strongest Bragg peak is over half a perfect crystal's. Glassy ones have 0.15 to 0.4 of it, and some lie between.", "The hybrid's gaps of these glasses can miss those of real films by about 2 eV either way. Silica's is 9.9 eV against a measured 8.9 (Afanas'ev and Stesmans, 2000)."], "this_stack": {"electron_barrier_ev": 4.204, "hole_barrier_ev": 4.365, "r2scan_gap_at_one_k_point_ev": 2.074}, "mean_of_all_stacks": {"electron_barrier_ev": 4.107, "hole_barrier_ev": 4.462, "percent_with_a_gap": 100.0}, "partly_crystallised": false, "strongest_bragg_peak_of_the_cations": 0.141, "mean_atom_of_the_channel_faces": {"bonds_to_insulator_anions": 1.875, "bonds_to_insulator_cations": 0.125, "bonds_along_the_face": 0.0, "share_with_under_four_bonds": 0.125}, "largest_force_left_ev_angstrom": 0.604, "quench_ps": 13.8, "structure_from_learned_potential": {"lattice_angstrom": [[11.115, 0.0, 0.0], [0.0, 11.115, 0.0], [0.0, 0.0, 35.328]], "sites_fractional": [["Ga", 0.0297, 0.0377, 0.3984], ["Ga", 0.2452, 0.2345, 0.3889], ["Ga", 0.9924, 0.4778, 0.3902], ["Ga", 0.2771, 0.8009, 0.387], ["Ga", 0.5135, 0.0023, 0.3866], ["Ga", 0.7118, 0.2114, 0.4024], ["Ga", 0.5412, 0.5286, 0.3851], ["Ga", 0.729, 0.7401, 0.3941], ["P", 0.1283, 0.3719, 0.3528], ["As", 0.3767, 0.121, 0.3496], ["P", 0.1236, 0.8905, 0.3538], ["As", 0.3705, 0.627, 0.3558], ["P", 0.6317, 0.3664, 0.3564], ["As", 0.8701, 0.1262, 0.359], ["P", 0.6279, 0.8684, 0.351], ["As", 0.8778, 0.6279, 0.3559], ["Ga", 0.9977, 0.2465, 0.3162], ["Ga", 0.2462, 0.002, 0.3122], ["Ga", 0.0061, 0.7508, 0.3154], ["Ga", 0.2432, 0.5, 0.3143], ["Ga", 0.5065, 0.2529, 0.3147], ["Ga", 0.7509, 0.0011, 0.3158], ["Ga", 0.5036, 0.7495, 0.3136], ["Ga", 0.75, 0.4991, 0.3159], ["P", 0.125, 0.125, 0.2753], ["As", 0.375, 0.375, 0.2753], ["P", 0.125, 0.625, 0.2753], ["As", 0.375, 0.875, 0.2753], ["P", 0.625, 0.125, 0.2753], ["As", 0.875, 0.375, 0.2753], ["P", 0.625, 0.625, 0.2753], ["As", 0.875, 0.875, 0.2753], ["Ga", 0.0044, 0.0, 0.236], ["Ga", 0.2456, 0.25, 0.236], ["Ga", 0.0044, 0.5, 0.236], ["Ga", 0.2456, 0.75, 0.236], ["Ga", 0.5044, 0.0, 0.236], ["Ga", 0.7456, 0.25, 0.236], ["Ga", 0.5044, 0.5, 0.236], ["Ga", 0.7456, 0.75, 0.236], ["P", 0.125, 0.375, 0.1966], ["As", 0.375, 0.125, 0.1966], ["P", 0.125, 0.875, 0.1966], ["As", 0.375, 0.625, 0.1966], ["P", 0.625, 0.375, 0.1966], ["As", 0.875, 0.125, 0.1966], ["P", 0.625, 0.875, 0.1966], ["As", 0.875, 0.625, 0.1966], ["Ga", 0.0044, 0.25, 0.1573], ["Ga", 0.2456, 0.0, 0.1573], ["Ga", 0.0044, 0.75, 0.1573], ["Ga", 0.2456, 0.5, 0.1573], ["Ga", 0.5044, 0.25, 0.1573], ["Ga", 0.7456, 0.0, 0.1573], ["Ga", 0.5044, 0.75, 0.1573], ["Ga", 0.7456, 0.5, 0.1573], ["P", 0.125, 0.125, 0.118], ["As", 0.375, 0.375, 0.118], ["P", 0.125, 0.625, 0.118], ["As", 0.375, 0.875, 0.118], ["P", 0.625, 0.125, 0.118], ["As", 0.875, 0.375, 0.118], ["P", 0.625, 0.625, 0.118], ["As", 0.875, 0.875, 0.118], ["Ga", 0.0014, 0.0064, 0.0787], ["Ga", 0.248, 0.246, 0.0779], ["Ga", 0.0082, 0.4992, 0.0799], ["Ga", 0.2503, 0.7453, 0.0782], ["Ga", 0.5055, 0.9995, 0.0788], ["Ga", 0.7445, 0.2502, 0.0788], ["Ga", 0.4995, 0.5052, 0.0793], ["Ga", 0.7465, 0.7498, 0.0807], ["P", 0.1297, 0.3784, 0.0402], ["As", 0.3897, 0.132, 0.0373], ["P", 0.13, 0.8798, 0.0397], ["As", 0.373, 0.621, 0.0363], ["P", 0.6233, 0.3821, 0.0426], ["As", 0.8715, 0.127, 0.0379], ["P", 0.6276, 0.8707, 0.0417], ["As", 0.8836, 0.6327, 0.0432], ["Ga", 0.9827, 0.2838, 0.0049], ["Ga", 0.2811, 0.9784, 0.0062], ["Ga", 0.9961, 0.7707, 0.0032], ["Ga", 0.2653, 0.4715, 0.9962], ["Ga", 0.5015, 0.2845, 0.997], ["Ga", 0.7487, 0.9856, 0.001], ["Ga", 0.5257, 0.7331, 0.0023], ["Ga", 0.7467, 0.5095, 0.0078], ["O", 0.9777, 0.274, 0.9533], ["O", 0.1874, 0.3778, 0.459], ["B", 0.4196, 0.5153, 0.7946], ["O", 0.1554, 0.6832, 0.5672], ["B", 0.2778, 0.6745, 0.5705], ["B", 0.6405, 0.8667, 0.4881], ["B", 0.8856, 0.3535, 0.95], ["B", 0.8335, 0.015, 0.658], ["O", 0.3303, 0.976, 0.5758], ["O", 0.2718, 0.1361, 0.5375], ["B", 0.4932, 0.4401, 0.6003], ["O", 0.4455, 0.9701, 0.7519], ["O", 0.5996, 0.7644, 0.6932], ["O", 0.8043, 0.8443, 0.4259], ["B", 0.4896, 0.4541, 0.8547], ["B", 0.4652, 0.5904, 0.5455], ["O", 0.6804, 0.9686, 0.5056], ["O", 0.0958, 0.503, 0.5354], ["B", 0.2198, 0.658, 0.871], ["O", 0.3481, 0.2395, 0.8759], ["O", 0.5928, 0.7135, 0.7983], ["B", 0.3369, 0.3505, 0.8921], ["O", 0.7979, 0.1335, 0.8199], ["O", 0.5267, 0.489, 0.7039], ["O", 0.8192, 0.3753, 0.9188], ["B", 0.4865, 0.7161, 0.8174], ["O", 0.8883, 0.8971, 0.754], ["B", 0.9341, 0.2885, 0.5134], ["B", 0.3126, 0.2059, 0.8404], ["O", 0.4532, 0.1498, 0.6236], ["O", 0.6444, 0.2394, 0.6131], ["B", 0.2931, 0.6838, 0.4581], ["B", 0.9099, 0.0839, 0.827], ["B", 0.152, 0.6331, 0.8056], ["O", 0.5544, 0.8821, 0.4599], ["O", 0.6595, 0.0515, 0.9648], ["O", 0.35, 0.3092, 0.4224], ["B", 0.2828, 0.2461, 0.5218], ["B", 0.9278, 0.2075, 0.6585], ["O", 0.402, 0.8846, 0.414], ["O", 0.9765, 0.7284, 0.4384], ["O", 0.0274, 0.2798, 0.6613], ["B", 0.7236, 0.2505, 0.5239], ["B", 0.4388, 0.9433, 0.5601], ["O", 0.3152, 0.9239, 0.9608], ["O", 0.3374, 0.2513, 0.4871], ["O", 0.1751, 0.7003, 0.8374], ["B", 0.7712, 0.2807, 0.8985], ["O", 0.7373, 0.8717, 0.7995], ["O", 0.7457, 0.5783, 0.5247], ["O", 0.5999, 0.2558, 0.9578], ["B", 0.911, 0.4926, 0.5897], ["B", 0.8503, 0.9125, 0.7903], ["O", 0.3912, 0.154, 0.8156], ["B", 0.7081, 0.7534, 0.8004], ["O", 0.3754, 0.3668, 0.9814], ["O", 0.141, 0.1412, 0.4144], ["O", 0.3448, 0.6191, 0.5432], ["B", 0.332, 0.1718, 0.6316], ["O", 0.4417, 0.4232, 0.8198], ["B", 0.4065, 0.8692, 0.941], ["O", 0.1963, 0.7416, 0.4388], ["O", 0.7336, 0.0648, 0.6409], ["O", 0.166, 0.5656, 0.8896], ["O", 0.6302, 0.5943, 0.915], ["O", 0.7663, 0.2573, 0.4487], ["O", 0.1973, 0.2256, 0.8287], ["O", 0.428, 0.1325, 0.7098], ["O", 0.6335, 0.1688, 0.5268], ["O", 0.1504, 0.6842, 0.7711], ["O", 0.4067, 0.4994, 0.7575], ["O", 0.6914, 0.3709, 0.5229], ["B", 0.2975, 0.3118, 0.4565], ["O", 0.1047, 0.8798, 0.7498], ["B", 0.9918, 0.8608, 0.7361], ["B", 0.8676, 0.7998, 0.6846], ["B", 0.6798, 0.661, 0.9423], ["O", 0.923, 0.9669, 0.8163], ["O", 0.3735, 0.3395, 0.7156], ["B", 0.0733, 0.5952, 0.5604], ["B", 0.3861, 0.8822, 0.7323], ["O", 0.9623, 0.7198, 0.9548], ["O", 0.7776, 0.6145, 0.8669], ["B", 0.2811, 0.0883, 0.5725], ["O", 0.5961, 0.2031, 0.8306], ["B", 0.0397, 0.3864, 0.6426], ["O", 0.4929, 0.447, 0.639], ["B", 0.8356, 0.6021, 0.8324], ["B", 0.7171, 0.2089, 0.8363], ["O", 0.9925, 0.9414, 0.4383], ["O", 0.0089, 0.1374, 0.8421], ["O", 0.7564, 0.7546, 0.936], ["B", 0.9218, 0.8451, 0.4345], ["B", 0.859, 0.7846, 0.9546], ["B", 0.0285, 0.4606, 0.8214], ["O", 0.5367, 0.6236, 0.5164], ["B", 0.552, 0.509, 0.6668], ["B", 0.0838, 0.6809, 0.4382], ["O", 0.7569, 0.2961, 0.8611], ["O", 0.5106, 0.5373, 0.5775], ["O", 0.4886, 0.7948, 0.957], ["B", 0.6695, 0.5736, 0.8785], ["O", 0.933, 0.0859, 0.666], ["O", 0.4084, 0.8604, 0.6949], ["O", 0.8422, 0.2175, 0.526], ["B", 0.8602, 0.3344, 0.4487], ["B", 0.1883, 0.4957, 0.4544], ["O", 0.392, 0.7465, 0.4658], ["B", 0.6805, 0.6839, 0.6783], ["O", 0.1886, 0.5394, 0.9563], ["O", 0.2831, 0.5656, 0.4661], ["O", 0.1317, 0.5105, 0.8082], ["B", 0.5239, 0.235, 0.6075], ["O", 0.4667, 0.8014, 0.8448], ["B", 0.7303, 0.1856, 0.6342], ["B", 0.2008, 0.4983, 0.9204], ["B", 0.4337, 0.442, 0.7246], ["B", 0.3981, 0.8003, 0.8767], ["B", 0.498, 0.8064, 0.6754], ["B", 0.6559, 0.6514, 0.5125], ["O", 0.302, 0.2234, 0.6648], ["O", 0.5378, 0.1528, 0.768], ["O", 0.4944, 0.0175, 0.5352], ["O", 0.8007, 0.6698, 0.8021], ["O", 0.285, 0.5813, 0.6845], ["O", 0.5971, 0.1054, 0.414], ["O", 0.4857, 0.8362, 0.572], ["B", 0.5095, 0.1682, 0.8054], ["B", 0.0766, 0.2362, 0.8327], ["B", 0.2172, 0.5167, 0.6664], ["O", 0.6891, 0.7588, 0.4972], ["O", 0.4308, 0.4311, 0.8875], ["O", 0.4751, 0.3272, 0.5858], ["O", 0.2469, 0.1484, 0.6048], ["B", 0.4511, 0.8368, 0.4471], ["O", 0.6431, 0.5861, 0.6579], ["O", 0.6528, 0.627, 0.9806], ["O", 0.1472, 0.4494, 0.6459], ["O", 0.9539, 0.4285, 0.6196], ["O", 0.2407, 0.3505, 0.5379], ["O", 0.9666, 0.5981, 0.5794], ["O", 0.9768, 0.8027, 0.7025], ["O", 0.7414, 0.1738, 0.9159], ["O", 0.8012, 0.697, 0.6843], ["O", 0.9297, 0.3539, 0.4806], ["B", 0.6657, 0.1597, 0.9467], ["O", 0.8161, 0.4429, 0.5714], ["B", 0.47, 0.0866, 0.7432], ["O", 0.0363, 0.2954, 0.535], ["O", 0.2394, 0.3824, 0.9127], ["O", 0.8636, 0.8778, 0.9818], ["B", 0.7497, 0.4649, 0.5394], ["O", 0.3188, 0.7106, 0.8867], ["O", 0.6209, 0.6326, 0.4138], ["B", 0.372, 0.2333, 0.6968], ["O", 0.3074, 0.8126, 0.752], ["O", 0.5972, 0.5133, 0.8539], ["O", 0.415, 0.8896, 0.9027], ["B", 0.6061, 0.0512, 0.5221], ["O", 0.3295, 0.7223, 0.6023], ["O", 0.4955, 0.8002, 0.6369], ["O", 0.8251, 0.8964, 0.665], ["O", 0.0919, 0.5549, 0.436], ["B", 0.1889, 0.793, 0.7572], ["B", 0.123, 0.3829, 0.5358], ["O", 0.86, 0.4094, 0.9849], ["O", 0.932, 0.5302, 0.8304], ["O", 0.4038, 0.6283, 0.8107], ["O", 0.886, 0.3925, 0.4159], ["O", 0.8204, 0.2572, 0.6479], ["B", 0.4343, 0.7857, 0.6046], ["O", 0.0152, 0.3398, 0.826]]}, "structure_after_r2scan": {"lattice_angstrom": [[11.115, 0.0, 0.0], [0.0, 11.115, 0.0], [0.0, 0.0, 35.328]], "sites_fractional": [["Ga", 0.0249, 0.0324, 0.3968], ["Ga", 0.2425, 0.2309, 0.3889], ["Ga", 0.9896, 0.4733, 0.3901], ["Ga", 0.2742, 0.7988, 0.3852], ["Ga", 0.5119, 0.0026, 0.3861], ["Ga", 0.7108, 0.2143, 0.402], ["Ga", 0.5397, 0.5298, 0.385], ["Ga", 0.7287, 0.7393, 0.3937], ["P", 0.1278, 0.3707, 0.3529], ["As", 0.3761, 0.1218, 0.3496], ["P", 0.1211, 0.8884, 0.3527], ["As", 0.3681, 0.6251, 0.3556], ["P", 0.6298, 0.3676, 0.3562], ["As", 0.867, 0.1258, 0.3588], ["P", 0.6266, 0.8678, 0.3508], ["As", 0.8772, 0.6251, 0.356], ["Ga", 0.9971, 0.245, 0.3163], ["Ga", 0.2454, 0.0017, 0.3121], ["Ga", 0.0047, 0.7487, 0.3152], ["Ga", 0.2416, 0.4986, 0.3141], ["Ga", 0.5065, 0.2529, 0.3144], ["Ga", 0.7492, 0.0012, 0.3156], ["Ga", 0.5026, 0.7481, 0.3136], ["Ga", 0.7487, 0.4986, 0.3157], ["P", 0.125, 0.125, 0.2753], ["As", 0.375, 0.375, 0.2753], ["P", 0.125, 0.625, 0.2753], ["As", 0.375, 0.875, 0.2753], ["P", 0.625, 0.125, 0.2753], ["As", 0.875, 0.375, 0.2753], ["P", 0.625, 0.625, 0.2753], ["As", 0.875, 0.875, 0.2753], ["Ga", 0.0044, 0.0, 0.236], ["Ga", 0.2456, 0.25, 0.236], ["Ga", 0.0044, 0.5, 0.236], ["Ga", 0.2456, 0.75, 0.236], ["Ga", 0.5044, 0.0, 0.236], ["Ga", 0.7456, 0.25, 0.236], ["Ga", 0.5044, 0.5, 0.236], ["Ga", 0.7456, 0.75, 0.236], ["P", 0.125, 0.375, 0.1966], ["As", 0.375, 0.125, 0.1966], ["P", 0.125, 0.875, 0.1966], ["As", 0.375, 0.625, 0.1966], ["P", 0.625, 0.375, 0.1966], ["As", 0.875, 0.125, 0.1966], ["P", 0.625, 0.875, 0.1966], ["As", 0.875, 0.625, 0.1966], ["Ga", 0.0044, 0.25, 0.1573], ["Ga", 0.2456, 0.0, 0.1573], ["Ga", 0.0044, 0.75, 0.1573], ["Ga", 0.2456, 0.5, 0.1573], ["Ga", 0.5044, 0.25, 0.1573], ["Ga", 0.7456, 0.0, 0.1573], ["Ga", 0.5044, 0.75, 0.1573], ["Ga", 0.7456, 0.5, 0.1573], ["P", 0.125, 0.125, 0.118], ["As", 0.375, 0.375, 0.118], ["P", 0.125, 0.625, 0.118], ["As", 0.375, 0.875, 0.118], ["P", 0.625, 0.125, 0.118], ["As", 0.875, 0.375, 0.118], ["P", 0.625, 0.625, 0.118], ["As", 0.875, 0.875, 0.118], ["Ga", 0.0022, 0.0041, 0.0782], ["Ga", 0.2476, 0.2457, 0.0781], ["Ga", 0.0078, 0.499, 0.0797], ["Ga", 0.2498, 0.7454, 0.0781], ["Ga", 0.5056, 0.9998, 0.0785], ["Ga", 0.745, 0.2481, 0.0783], ["Ga", 0.502, 0.5031, 0.0792], ["Ga", 0.7481, 0.7477, 0.0805], ["P", 0.1284, 0.3765, 0.0403], ["As", 0.3886, 0.1342, 0.0371], ["P", 0.1265, 0.875, 0.0384], ["As", 0.3756, 0.6208, 0.0371], ["P", 0.6212, 0.3772, 0.0413], ["As", 0.8712, 0.1232, 0.0371], ["P", 0.6277, 0.8682, 0.0418], ["As", 0.8816, 0.628, 0.0418], ["Ga", 0.9828, 0.2799, 0.0045], ["Ga", 0.2793, 0.9785, 0.0075], ["Ga", 0.9953, 0.7618, 0.0007], ["Ga", 0.263, 0.4759, 0.9978], ["Ga", 0.4929, 0.2863, 0.995], ["Ga", 0.7477, 0.9802, 0.0003], ["Ga", 0.5291, 0.7286, 0.0021], ["Ga", 0.7466, 0.5022, 0.0061], ["O", 0.9792, 0.2645, 0.9528], ["O", 0.1714, 0.3748, 0.4594], ["B", 0.3804, 0.5461, 0.793], ["O", 0.1234, 0.6857, 0.5948], ["B", 0.2455, 0.7018, 0.5916], ["B", 0.6002, 0.8876, 0.4944], ["B", 0.8859, 0.3416, 0.9485], ["B", 0.8004, 0.0011, 0.6519], ["O", 0.2944, 0.0015, 0.5914], ["O", 0.2098, 0.1232, 0.5448], ["B", 0.467, 0.4581, 0.6049], ["O", 0.4493, 0.982, 0.7517], ["O", 0.6104, 0.7423, 0.7036], ["O", 0.801, 0.8444, 0.4257], ["B", 0.4625, 0.4745, 0.8499], ["B", 0.4266, 0.6352, 0.558], ["O", 0.6236, 0.9827, 0.5168], ["O", 0.1182, 0.5004, 0.5637], ["B", 0.2068, 0.699, 0.8785], ["O", 0.2794, 0.2828, 0.8698], ["O", 0.5484, 0.755, 0.7905], ["B", 0.297, 0.3879, 0.8884], ["O", 0.7261, 0.1396, 0.817], ["O", 0.4842, 0.5085, 0.7079], ["O", 0.8202, 0.3605, 0.9168], ["B", 0.4559, 0.7457, 0.8156], ["O", 0.8768, 0.869, 0.7458], ["B", 0.9004, 0.3144, 0.5186], ["B", 0.2541, 0.2362, 0.8351], ["O", 0.4151, 0.1867, 0.6315], ["O", 0.6107, 0.2318, 0.6114], ["B", 0.2895, 0.6772, 0.4562], ["B", 0.8472, 0.1162, 0.8141], ["B", 0.1374, 0.673, 0.8144], ["O", 0.5232, 0.9046, 0.4639], ["O", 0.6479, 0.0485, 0.9672], ["O", 0.3362, 0.2897, 0.4279], ["B", 0.2256, 0.223, 0.5229], ["B", 0.8705, 0.1964, 0.6671], ["O", 0.3954, 0.8846, 0.412], ["O", 0.9726, 0.726, 0.4373], ["O", 0.9645, 0.275, 0.6727], ["B", 0.6863, 0.2743, 0.527], ["B", 0.408, 0.9743, 0.579], ["O", 0.3286, 0.9203, 0.9643], ["O", 0.2764, 0.2103, 0.488], ["O", 0.1602, 0.743, 0.8452], ["B", 0.756, 0.2712, 0.899], ["O", 0.7147, 0.89, 0.7879], ["O", 0.6949, 0.602, 0.5326], ["O", 0.5872, 0.2507, 0.9553], ["B", 0.8676, 0.4853, 0.5965], ["B", 0.8256, 0.9268, 0.7759], ["O", 0.3397, 0.1872, 0.812], ["B", 0.6689, 0.7776, 0.7935], ["O", 0.37, 0.3736, 0.9791], ["O", 0.1336, 0.1382, 0.4121], ["O", 0.3075, 0.6676, 0.5598], ["B", 0.2949, 0.21, 0.6383], ["O", 0.4145, 0.4495, 0.8144], ["B", 0.4203, 0.8736, 0.9431], ["O", 0.1932, 0.7375, 0.4375], ["O", 0.7101, 0.0533, 0.6307], ["O", 0.1465, 0.6162, 0.899], ["O", 0.6238, 0.5858, 0.913], ["O", 0.757, 0.2612, 0.4491], ["O", 0.1381, 0.2289, 0.8228], ["O", 0.3733, 0.1394, 0.7148], ["O", 0.5967, 0.192, 0.5292], ["O", 0.1238, 0.7237, 0.7798], ["O", 0.3469, 0.5394, 0.7567], ["O", 0.6545, 0.3947, 0.5249], ["B", 0.2668, 0.29, 0.4589], ["O", 0.0941, 0.8862, 0.7387], ["B", 0.9821, 0.8587, 0.7258], ["B", 0.8578, 0.7958, 0.6758], ["B", 0.6742, 0.6534, 0.9404], ["O", 0.8838, 0.022, 0.7918], ["O", 0.3526, 0.3472, 0.727], ["B", 0.0581, 0.5894, 0.5824], ["B", 0.3806, 0.8848, 0.7423], ["O", 0.9543, 0.7103, 0.953], ["O", 0.7666, 0.6011, 0.8633], ["B", 0.2373, 0.1066, 0.5819], ["O", 0.5398, 0.2339, 0.8332], ["B", 0.9743, 0.379, 0.6524], ["O", 0.4726, 0.4564, 0.6435], ["B", 0.8081, 0.6199, 0.8271], ["B", 0.6611, 0.2207, 0.8377], ["O", 0.9909, 0.9388, 0.4374], ["O", 0.9331, 0.1827, 0.8315], ["O", 0.75, 0.7473, 0.9337], ["B", 0.9186, 0.8436, 0.4339], ["B", 0.8518, 0.7763, 0.9531], ["B", 0.0111, 0.5017, 0.8207], ["O", 0.4947, 0.6851, 0.5303], ["B", 0.531, 0.5108, 0.6728], ["B", 0.0802, 0.6788, 0.4368], ["O", 0.7148, 0.294, 0.8639], ["O", 0.4759, 0.5613, 0.5846], ["O", 0.4989, 0.7904, 0.9564], ["B", 0.6548, 0.5709, 0.8756], ["O", 0.8873, 0.0739, 0.6683], ["O", 0.4087, 0.8156, 0.7119], ["O", 0.8054, 0.2439, 0.5294], ["B", 0.8523, 0.3363, 0.45], ["B", 0.1806, 0.4915, 0.4542], ["O", 0.3928, 0.7356, 0.4609], ["B", 0.6839, 0.6654, 0.6836], ["O", 0.1778, 0.5665, 0.9641], ["O", 0.2743, 0.5612, 0.4671], ["O", 0.1243, 0.5485, 0.8181], ["B", 0.4914, 0.2533, 0.6101], ["O", 0.4506, 0.8265, 0.8447], ["B", 0.6903, 0.1742, 0.6339], ["B", 0.1833, 0.5378, 0.9268], ["B", 0.3769, 0.47, 0.7252], ["B", 0.3967, 0.8254, 0.8793], ["B", 0.5021, 0.7821, 0.6899], ["B", 0.615, 0.6858, 0.5213], ["O", 0.2633, 0.259, 0.672], ["O", 0.4997, 0.1771, 0.7696], ["O", 0.4646, 0.0552, 0.5559], ["O", 0.7457, 0.6858, 0.8016], ["O", 0.2596, 0.5246, 0.6918], ["O", 0.5983, 0.105, 0.4125], ["O", 0.4609, 0.8729, 0.5926], ["B", 0.4605, 0.2001, 0.8055], ["B", 0.0226, 0.2661, 0.8267], ["B", 0.1656, 0.4853, 0.6778], ["O", 0.6557, 0.7803, 0.5004], ["O", 0.3985, 0.4564, 0.882], ["O", 0.4517, 0.3488, 0.588], ["O", 0.2123, 0.1887, 0.6101], ["B", 0.4382, 0.8408, 0.4463], ["O", 0.6405, 0.5641, 0.6665], ["O", 0.6517, 0.6185, 0.9788], ["O", 0.0667, 0.4597, 0.6604], ["O", 0.8988, 0.4033, 0.6238], ["O", 0.1987, 0.3351, 0.5358], ["O", 0.9375, 0.5838, 0.589], ["O", 0.9706, 0.8174, 0.6896], ["O", 0.7343, 0.1632, 0.9169], ["O", 0.8046, 0.6866, 0.6809], ["O", 0.9131, 0.3637, 0.4833], ["B", 0.6553, 0.1529, 0.9471], ["O", 0.7639, 0.461, 0.5779], ["B", 0.4387, 0.1017, 0.7457], ["O", 0.9863, 0.3398, 0.5452], ["O", 0.2177, 0.4244, 0.9154], ["O", 0.8583, 0.8696, 0.9801], ["B", 0.703, 0.487, 0.5452], ["O", 0.314, 0.7417, 0.8914], ["O", 0.6182, 0.6349, 0.413], ["B", 0.3328, 0.2511, 0.7048], ["O", 0.2858, 0.856, 0.7649], ["O", 0.5741, 0.5264, 0.8502], ["O", 0.4322, 0.9074, 0.9056], ["B", 0.5642, 0.0755, 0.5336], ["O", 0.3051, 0.7522, 0.6214], ["O", 0.4924, 0.7867, 0.6514], ["O", 0.7964, 0.8804, 0.6553], ["O", 0.0881, 0.5527, 0.4344], ["B", 0.1688, 0.8218, 0.7614], ["B", 0.0979, 0.3905, 0.5479], ["O", 0.8582, 0.4006, 0.983], ["O", 0.9184, 0.5813, 0.8167], ["O", 0.3737, 0.6554, 0.8121], ["O", 0.8884, 0.3844, 0.4164], ["O", 0.759, 0.2411, 0.6584], ["B", 0.4162, 0.8049, 0.6224], ["O", 0.9859, 0.383, 0.8248]]}, "definitions": "The barrier for holes is the channel's valence edge less the insulator's, and that for electrons is the insulator's conduction edge less the channel's. By our own rule, the glass's valence edge passes over one filled level for every 20 anions, which in oxides usually puts it 0.2 to 0.7 eV under the highest, and with nitrogen can put it further. Its conduction edge passes over up to as many empty levels that are spread over fewer than ten atoms.", "run_times": ["r²SCAN and HSE06 on the channel's crystal in our DFT code (8 atoms): 49 s on 16 vCPUs (AMD EPYC).", "melt, quench and vibrations of the glass with PET-MAD, 6 runs (130 atoms): 1,594 to 1,760 s each on 4 vCPUs (Intel Xeon).", "r²SCAN relaxation of the glass in our DFT code, 6 runs (130 atoms): 505 to 1,236 s each on 16 vCPUs (AMD EPYC, Intel Xeon).", "levels of the glass in our DFT code, once with HSE06 and twice with dielectric-dependent PBE0, 6 runs (130 atoms): 222 to 370 s each on 16 vCPUs (AMD EPYC, Intel Xeon).", "melt and quench of the insulator on the channel with PET-MAD, 10 runs (260 atoms): 599 to 1,691 s each on 16 vCPUs (AMD EPYC, Intel Xeon).", "r²SCAN relaxation of the stack in our DFT code, 10 runs (260 atoms): 242 to 587 s each on 16 vCPUs (AMD EPYC, Intel Xeon)."]}